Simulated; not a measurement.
{"formula": "BaAg4Te3", "space_group": "P4/mmm", "property": "refractive index and optical absorption", "method": {"name": "r²SCAN+rVV10 by independent particles, moved to HSE06's gap, without excitons, local fields, phonons or spin–orbit coupling", "program": "dft", "known_error": "In our tests on 54 crystals with direct gaps over 1.2 eV, it missed the refractive index measured below the gap by 3% on average, while Abbe numbers were about a quarter too high, and absorption near the edge was often only half the measured."}, "notes": ["If p, d or f levels of Te form a band edge, spin–orbit coupling mixes them, which can brighten a weak or forbidden transition, though not one that parity forbids, and can shrink the spread between polarisations.", "The onsets share the error of HSE06's gap. In our tests on 80 compounds of Cu or Ag, HSE06 missed the measured gap by 0.35 eV on average, and was usually too narrow.", "The remaining notes are on the crystal's structure and ground state.", "r²SCAN+rVV10 puts Cu's and Ag's filled d levels too high, so such a compound's gap is typically 0.6 to 1.1 eV too narrow, and can close.", "With spin–orbit coupling a gap in r²SCAN+rVV10 is usually too narrow, so it needn't be nearer the real one than the gap without."], "caution": "Some of these results are doubtful; see the notes after them.", "values": {"refractive_index_at_long_wavelengths": 3.22, "electronic_permittivity": 10.4, "refractive_index_at_589_nm": 3.95, "refractive_index_at_589_nm_by_polarisation": {"across c": 3.44, "along c": 4.81}, "birefringence_at_long_wavelengths": 0.31, "birefringence_at_589_nm": 1.375, "abbe_number": null, "onset_of_direct_absorption_at_1_per_μm_eV": 1.11, "onset_above_band_gap_eV": 0.27, "onset_of_direct_absorption_at_10_per_μm_eV": 2.14, "direct_absorption_at_589_nm_per_μm": 9.0, "efficiency_of_an_ideal_solar_cell_0.5_μm_thick_by_direct_absorption_percent": 22.2}, "structure": {"cell": {"a": 4.399, "c": 11.216}, "sites": [["Ag", "4i", 0, 0.5, 0.3331], ["Ba", "1a", 0, 0, 0], ["Te", "1b", 0, 0, 0.5], ["Te", "2h", 0.5, 0.5, 0.1671]], "relaxed_in": "r²SCAN+rVV10", "starting_structure": "a calculated one from the Alexandria database"}, "ground_state": {"method": "r²SCAN+rVV10", "program": "dft", "energy_above_hull_meV_per_atom": 47, "magnetic_order": "none"}, "notes_on_the_results": {"notes": ["Every transition is moved up by 0.39 eV, which makes the least direct gap 1.04 eV, as in HSE06. The band gap in HSE06 is 0.84 eV, and without phonons nothing is absorbed between the two.", "The transition across r²SCAN+rVV10's least direct gap, at X, is weak: its Kane energy 2|p|²/m is 0.42 eV, as a mean over polarisations (0.62 across c and 0.00 along c). The first transition at that point whose mean Kane energy is 1 eV or more lies 0.98 eV higher.", "Some polarisation reaches 1 per μm at 1.09 eV, and at 1.53 eV all of them do, a spread of 0.44 eV. By axis, it is first reached at 1.09 eV across c and 1.53 eV along c.", "Up to 8 eV, the mean ε₂, smoothed, has peaks of 9.5 at 2.4 eV, 11 at 4.1 eV and 11 at 4.9 eV.", "Light of 589 nm lies above the direct gap, so the index there is the real part of a complex one, which we haven't tested and which can change fast with the wavelength. The mean index doesn't rise from 656 nm to 486, where it is 3.54 and 3.39, so it has no Abbe number.", "Sunlight (AM1.5G) offers 52.6 mA/cm² above the band gap of 0.84 eV, of which a film 500 nm thick on a mirror, with no reflection at its front, absorbs 44.1 by direct transitions. With only the radiative loss of a perfect absorber with that gap, a film's efficiency would be 22.2%.", "Spin–orbit coupling, which is left out, narrows the least direct gap by 0.17 eV, and may move the onsets by as much. The absorption at 589 nm could then be much stronger."]}, "run_times": {"this_property": ["HSE06 single point with band energies (8 atoms, 72 k-points, bands at 3 k-points): 27 s on 16 vCPUs (AMD EPYC).", "HSE06 single point (8 atoms, 72 k-points): 39 s on 16 vCPUs (AMD EPYC).", "r²SCAN+rVV10 single point with independent-particle optics, 2 runs (8 atoms, 144 k-points): 25 s (1 k-point for the optics, 18 empty bands) and 2.4 min (45 empty bands) on 4 vCPUs (AMD EPYC).", "Together these used 29 vCPU-minutes."]}}